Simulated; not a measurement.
{"series": "Guests making the same hops into vacancies of amorphous TaB₂: hop 1, between sites of Ta", "what_changes": "the guest", "about": "These values are gathered from the members' own records, and the series may have further members that aren't given here. A pair of members is compared in the methods that have both. The methods disagree on it if two put it in opposite orders, each by more than any stated margin, and it's otherwise too close to tell if one is within that margin. Signs are counted likewise. A percentage is null where the mean size is within the margin. Agreement between methods doesn't show that they're right.", "quantities": [{"quantity": "the energy of putting the guest on that site, against both elements, in eV", "methods_and_checks": ["Plane-wave PAW DFT, on paths that a learned potential proposed, in cells of 100 to 120 atoms that learned potentials quenched. The other methods are single points on them, and PBEsol's and RPBE's are scaled to their own volumes. This sort of host hasn't been checked. In metallic glasses, changes between guests in the main method's mean activation over the host's own atom missed those in measured activation energies of diffusion by 105% of their size. Sites differ, and one guest's barriers in one host scatter by a median 60% of their mean."], "members": [{"member": "Li", "r²SCAN": 1.12, "PBEsol": 1.45, "RPBE": 1.13}, {"member": "Be", "r²SCAN": 2.62, "PBEsol": 2.75, "RPBE": 2.46}, {"member": "B", "note": "With no vacancy beside it, the guest slid 1.6 Å off the site.", "r²SCAN": 3.62, "PBEsol": 3.85, "RPBE": 3.43}, {"member": "Mg", "r²SCAN": 1.39, "PBEsol": 1.61, "RPBE": 1.41}, {"member": "Al", "r²SCAN": 2.17, "PBEsol": 2.17, "RPBE": 2.02}, {"member": "Si", "r²SCAN": 3.44, "PBEsol": 3.37, "RPBE": 3.2}, {"member": "P", "r²SCAN": 3.09, "PBEsol": 2.95, "RPBE": 2.89}, {"member": "K", "r²SCAN": 4.83, "PBEsol": 4.95, "RPBE": 5.07}, {"member": "V", "r²SCAN": 0.47, "PBEsol": 0.53, "RPBE": 0.41}, {"member": "Cr"}, {"member": "Mn"}, {"member": "Fe"}, {"member": "Co"}, {"member": "Ni"}, {"member": "Cu", "r²SCAN": 2.66, "PBEsol": 2.84, "RPBE": 2.52}, {"member": "Zn", "r²SCAN": 2.79, "PBEsol": 2.91, "RPBE": 2.67}, {"member": "Ga", "r²SCAN": 3.16, "PBEsol": 3.13, "RPBE": 2.96}, {"member": "Ge", "r²SCAN": 3.85, "PBEsol": 3.64, "RPBE": 3.49}, {"member": "Y", "r²SCAN": 0.03, "PBEsol": 0.01, "RPBE": 0.06}, {"member": "Zr", "r²SCAN": -0.93, "PBEsol": -0.91, "RPBE": -0.87}, {"member": "Nb", "r²SCAN": -0.23, "PBEsol": -0.19, "RPBE": -0.21}, {"member": "Mo", "r²SCAN": 0.92, "PBEsol": 0.86, "RPBE": 0.81}, {"member": "Ru", "r²SCAN": 1.81, "PBEsol": 1.94, "RPBE": 1.67}, {"member": "Rh", "r²SCAN": 1.65, "PBEsol": 1.83, "RPBE": 1.53}, {"member": "Pd", "r²SCAN": 2.16, "PBEsol": 2.23, "RPBE": 1.99}, {"member": "Ag", "r²SCAN": 3.45, "PBEsol": 3.47, "RPBE": 3.29}, {"member": "In", "r²SCAN": 3.75, "PBEsol": 3.77, "RPBE": 3.75}, {"member": "Sn", "r²SCAN": 4.24, "PBEsol": 4.1, "RPBE": 4.02}, {"member": "Sb", "r²SCAN": 4.83, "PBEsol": 4.49, "RPBE": 4.43}, {"member": "La", "r²SCAN": 2.27, "PBEsol": 2.09, "RPBE": 2.04}, {"member": "Hf", "r²SCAN": -0.81, "PBEsol": -0.77, "RPBE": -0.7}, {"member": "W", "r²SCAN": 1.41, "PBEsol": 1.27, "RPBE": 1.26}, {"member": "Re", "r²SCAN": 1.92, "PBEsol": 1.84, "RPBE": 1.77}, {"member": "Ir", "r²SCAN": 2.14, "PBEsol": 2.31, "RPBE": 2.0}, {"member": "Pt", "r²SCAN": 2.28, "PBEsol": 2.45, "RPBE": 2.14}, {"member": "Au", "r²SCAN": 3.69, "PBEsol": 3.61, "RPBE": 3.46}, {"member": "Bi", "r²SCAN": 5.61, "PBEsol": 5.23, "RPBE": 5.19}]}, {"quantity": "the guest's binding to the vacancy, positive where they attract, in eV", "methods_and_checks": ["Plane-wave PAW DFT, on paths that a learned potential proposed, in cells of 100 to 120 atoms that learned potentials quenched. The other methods are single points on them, and PBEsol's and RPBE's are scaled to their own volumes. This sort of host hasn't been checked. In metallic glasses, changes between guests in the main method's mean activation over the host's own atom missed those in measured activation energies of diffusion by 105% of their size. Sites differ, and one guest's barriers in one host scatter by a median 60% of their mean."], "members": [{"member": "Li", "r²SCAN": -0.01, "PBEsol": -0.03, "RPBE": -0.01}, {"member": "Be", "note": "The pair falls from its start with hardly any barrier, so that is no resting place."}, {"member": "B", "note": "The guest's places with and without the vacancy are 3.0 Å apart, so the difference between two sites would count as binding."}, {"member": "Mg", "r²SCAN": 0.16, "PBEsol": 0.11}, {"member": "Al", "note": "The pair falls from its start with hardly any barrier, so that is no resting place."}, {"member": "Si", "note": "The guest's places with and without the vacancy are 1.3 Å apart, so the difference between two sites might count as binding."}, {"member": "P", "note": "The guest's places with and without the vacancy are 2.5 Å apart, so the difference between two sites would count as binding."}, {"member": "K", "r²SCAN": 0.41, "PBEsol": 0.36, "RPBE": 0.42}, {"member": "V", "r²SCAN": 0.03, "PBEsol": 0.01, "RPBE": 0.01}, {"member": "Cr"}, {"member": "Mn"}, {"member": "Fe"}, {"member": "Co"}, {"member": "Ni"}, {"member": "Cu", "note": "The guest's places with and without the vacancy are 1.6 Å apart, so the difference between two sites might count as binding."}, {"member": "Zn", "note": "The guest's places with and without the vacancy are 1.5 Å apart, so the difference between two sites might count as binding."}, {"member": "Ga", "note": "The guest's places with and without the vacancy are 1.1 Å apart, so the difference between two sites might count as binding."}, {"member": "Ge", "note": "The guest's places with and without the vacancy are 1.5 Å apart, so the difference between two sites might count as binding."}, {"member": "Y", "r²SCAN": 0.23, "PBEsol": 0.16, "RPBE": 0.19}, {"member": "Zr", "r²SCAN": 0.03, "PBEsol": -0.01, "RPBE": 0.01}, {"member": "Nb", "r²SCAN": -0.02, "PBEsol": -0.02, "RPBE": -0.02}, {"member": "Mo", "r²SCAN": 0.07, "PBEsol": 0.07, "RPBE": 0.05}, {"member": "Ru", "r²SCAN": 0.24, "PBEsol": 0.25, "RPBE": 0.21}, {"member": "Rh", "note": "Its record lists a doubt.", "r²SCAN": 0.14, "PBEsol": 0.11, "RPBE": 0.11}, {"member": "Pd", "note": "The guest's places with and without the vacancy are 1.6 Å apart, so the difference between two sites might count as binding."}, {"member": "Ag", "note": "The guest's places with and without the vacancy are 1.2 Å apart, so the difference between two sites might count as binding."}, {"member": "In", "note": "Its record lists a doubt.", "r²SCAN": 0.38, "PBEsol": 0.28, "RPBE": 0.33}, {"member": "Sn", "note": "The pair falls from its start with hardly any barrier, so that is no resting place."}, {"member": "Sb", "r²SCAN": 0.37, "PBEsol": 0.24, "RPBE": 0.27}, {"member": "La", "r²SCAN": 0.63, "PBEsol": 0.51, "RPBE": 0.54}, {"member": "Hf", "r²SCAN": 0.04, "PBEsol": 0.01, "RPBE": 0.03}, {"member": "W", "r²SCAN": 0.09, "PBEsol": 0.09, "RPBE": 0.07}, {"member": "Re", "r²SCAN": 0.22, "PBEsol": 0.21, "RPBE": 0.18}, {"member": "Ir", "r²SCAN": 0.19, "PBEsol": 0.16, "RPBE": 0.15}, {"member": "Pt", "note": "The guest's places with and without the vacancy are 1.6 Å apart, so the difference between two sites might count as binding."}, {"member": "Au", "note": "The guest's places with and without the vacancy are 1.3 Å apart, so the difference between two sites might count as binding."}, {"member": "Bi", "r²SCAN": 0.52, "PBEsol": 0.39, "RPBE": 0.43}]}, {"quantity": "the hop's barrier, in eV", "methods_and_checks": ["Plane-wave PAW DFT, on paths that a learned potential proposed, in cells of 100 to 120 atoms that learned potentials quenched. The other methods are single points on them, and PBEsol's and RPBE's are scaled to their own volumes. This sort of host hasn't been checked. In metallic glasses, changes between guests in the main method's mean activation over the host's own atom missed those in measured activation energies of diffusion by 105% of their size. Sites differ, and one guest's barriers in one host scatter by a median 60% of their mean."], "members": [{"member": "Li", "r²SCAN": 0.28, "PBEsol": 0.34, "RPBE": 0.27}, {"member": "Be", "note": "The guest hardly rests at its start, as its path rises by under 0.05 eV, on the band or in the single points."}, {"member": "B", "note": "Its record lists a doubt.", "r²SCAN": 1.62, "PBEsol": 1.73, "RPBE": 1.48}, {"member": "Mg", "r²SCAN": 0.6, "PBEsol": 0.69, "RPBE": 0.59}, {"member": "Al", "note": "The guest hardly rests at its start, as its path rises by under 0.05 eV, on the band or in the single points."}, {"member": "Si", "note": "Its record lists a doubt.", "r²SCAN": 0.31, "PBEsol": 0.3, "RPBE": 0.23}, {"member": "P", "note": "Its record lists a doubt.", "r²SCAN": 0.38, "PBEsol": 0.25, "RPBE": 0.33}, {"member": "K", "r²SCAN": 0.7, "PBEsol": 0.76, "RPBE": 0.67}, {"member": "V", "r²SCAN": 1.11, "PBEsol": 1.44, "RPBE": 1.21}, {"member": "Cr"}, {"member": "Mn"}, {"member": "Fe"}, {"member": "Co"}, {"member": "Ni"}, {"member": "Cu", "note": "From both sites the guest relaxed to within 1 Å of one place, so it makes no hop between them."}, {"member": "Zn", "note": "Its record lists a doubt.", "r²SCAN": 0.2, "PBEsol": 0.17, "RPBE": 0.16}, {"member": "Ga", "note": "Its record lists a doubt.", "r²SCAN": 0.14, "PBEsol": 0.17, "RPBE": 0.11}, {"member": "Ge", "note": "Its record lists a doubt.", "r²SCAN": 0.31, "PBEsol": 0.37, "RPBE": 0.24}, {"member": "Y", "r²SCAN": 1.72, "PBEsol": 1.84, "RPBE": 1.66}, {"member": "Zr", "r²SCAN": 2.11, "PBEsol": 2.31, "RPBE": 2.04}, {"member": "Nb", "r²SCAN": 1.89, "PBEsol": 2.16, "RPBE": 1.84}, {"member": "Mo", "r²SCAN": 1.53, "PBEsol": 1.77, "RPBE": 1.49}, {"member": "Ru", "r²SCAN": 0.68, "PBEsol": 0.82, "RPBE": 0.66}, {"member": "Rh", "note": "Its record lists a doubt.", "r²SCAN": 0.07, "PBEsol": 0.11, "RPBE": 0.07}, {"member": "Pd", "note": "From both sites the guest relaxed to within 1 Å of one place, so it makes no hop between them."}, {"member": "Ag", "note": "From both sites the guest relaxed to within 1 Å of one place, so it makes no hop between them."}, {"member": "In", "note": "Its record lists a doubt.", "r²SCAN": 0.1, "PBEsol": 0.19, "RPBE": 0.12}, {"member": "Sn", "note": "The guest hardly rests at its start, as its path rises by under 0.05 eV, on the band or in the single points."}, {"member": "Sb", "note": "From both sites the guest relaxed to within 1 Å of one place, so it makes no hop between them."}, {"member": "La", "r²SCAN": 0.7, "PBEsol": 0.89, "RPBE": 0.75}, {"member": "Hf", "r²SCAN": 2.12, "PBEsol": 2.32, "RPBE": 2.05}, {"member": "Ta", "r²SCAN": 1.9, "PBEsol": 2.16, "RPBE": 1.85}, {"member": "W", "r²SCAN": 1.62, "PBEsol": 1.87, "RPBE": 1.58}, {"member": "Re", "r²SCAN": 1.25, "PBEsol": 1.55, "RPBE": 1.25}, {"member": "Ir", "r²SCAN": 0.1, "PBEsol": 0.16, "RPBE": 0.1}, {"member": "Pt", "note": "From both sites the guest relaxed to within 1 Å of one place, so it makes no hop between them."}, {"member": "Au", "note": "From both sites the guest relaxed to within 1 Å of one place, so it makes no hop between them."}, {"member": "Bi", "note": "From both sites the guest relaxed to within 1 Å of one place, so it makes no hop between them."}]}, {"quantity": "the energy of forming the vacancy beside the guest and making the hop, over that for the host's own atom, in eV", "methods_and_checks": ["Plane-wave PAW DFT, on paths that a learned potential proposed, in cells of 100 to 120 atoms that learned potentials quenched. The other methods are single points on them, and PBEsol's and RPBE's are scaled to their own volumes. This sort of host hasn't been checked. In metallic glasses, changes between guests in the main method's mean activation over the host's own atom missed those in measured activation energies of diffusion by 105% of their size. Sites differ, and one guest's barriers in one host scatter by a median 60% of their mean."], "members": [{"member": "Li", "r²SCAN": -1.61, "PBEsol": -1.78, "RPBE": -1.57}, {"member": "Be", "note": "The guest hardly rests at its start, as its path rises by under 0.05 eV, on the band or in the single points."}, {"member": "B", "note": "The guest's places with and without the vacancy are 3.0 Å apart, so the difference between two sites would count as binding."}, {"member": "Mg", "r²SCAN": -1.45, "PBEsol": -1.58, "RPBE": -1.39}, {"member": "Al", "note": "The guest hardly rests at its start, as its path rises by under 0.05 eV, on the band or in the single points."}, {"member": "Si", "note": "The guest's places with and without the vacancy are 1.3 Å apart, so the difference between two sites might count as binding."}, {"member": "P", "note": "The guest's places with and without the vacancy are 2.5 Å apart, so the difference between two sites would count as binding."}, {"member": "K", "r²SCAN": -1.61, "PBEsol": -1.75, "RPBE": -1.6}, {"member": "V", "r²SCAN": -0.82, "PBEsol": -0.73, "RPBE": -0.66}, {"member": "Cr"}, {"member": "Mn"}, {"member": "Fe"}, {"member": "Co"}, {"member": "Ni"}, {"member": "Cu", "note": "From both sites the guest relaxed to within 1 Å of one place, so it makes no hop between them."}, {"member": "Zn", "note": "The guest's places with and without the vacancy are 1.5 Å apart, so the difference between two sites might count as binding."}, {"member": "Ga", "note": "The guest's places with and without the vacancy are 1.1 Å apart, so the difference between two sites might count as binding."}, {"member": "Ge", "note": "The guest's places with and without the vacancy are 1.5 Å apart, so the difference between two sites might count as binding."}, {"member": "Y", "r²SCAN": -0.41, "PBEsol": -0.48, "RPBE": -0.39}, {"member": "Zr", "r²SCAN": 0.18, "PBEsol": 0.16, "RPBE": 0.18}, {"member": "Nb", "r²SCAN": 0.01, "PBEsol": 0.02, "RPBE": 0.01}, {"member": "Mo", "r²SCAN": -0.44, "PBEsol": -0.46, "RPBE": -0.42}, {"member": "Ru", "r²SCAN": -1.46, "PBEsol": -1.6, "RPBE": -1.4}, {"member": "Rh", "note": "Its record lists a doubt.", "r²SCAN": -1.97, "PBEsol": -2.16, "RPBE": -1.89}, {"member": "Pd", "note": "From both sites the guest relaxed to within 1 Å of one place, so it makes no hop between them."}, {"member": "Ag", "note": "From both sites the guest relaxed to within 1 Å of one place, so it makes no hop between them."}, {"member": "In", "note": "Its record lists a doubt.", "r²SCAN": -2.17, "PBEsol": -2.25, "RPBE": -2.07}, {"member": "Sn", "note": "The guest hardly rests at its start, as its path rises by under 0.05 eV, on the band or in the single points."}, {"member": "Sb", "note": "From both sites the guest relaxed to within 1 Å of one place, so it makes no hop between them."}, {"member": "La", "r²SCAN": -1.82, "PBEsol": -1.78, "RPBE": -1.64}, {"member": "Hf", "r²SCAN": 0.19, "PBEsol": 0.15, "RPBE": 0.16}, {"member": "W", "r²SCAN": -0.36, "PBEsol": -0.38, "RPBE": -0.34}, {"member": "Re", "r²SCAN": -0.87, "PBEsol": -0.82, "RPBE": -0.79}, {"member": "Ir", "r²SCAN": -1.99, "PBEsol": -2.16, "RPBE": -1.89}, {"member": "Pt", "note": "From both sites the guest relaxed to within 1 Å of one place, so it makes no hop between them."}, {"member": "Au", "note": "From both sites the guest relaxed to within 1 Å of one place, so it makes no hop between them."}, {"member": "Bi", "note": "From both sites the guest relaxed to within 1 Å of one place, so it makes no hop between them."}]}]}